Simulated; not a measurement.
{"formula": "FeCl2", "space_group": "R-3m", "property": "relaxed structure and ground state", "method": {"name": "optB88-vdW", "program": "VASP 6.6.1", "in_general": "The crystal is relaxed with density functional theory in VASP, a plane-wave PAW code, using optB88-vdW, a nonlocal van der Waals functional, with spin. DFT starts from a learned potential's guess (PET-MAD or PET-OMat) where that lies near the starting structure, and from the starting structure too where the guess goes far. A few collinear magnetic orders are tried wherever a moment survives, and the relaxation keeps the starting symmetry unless such an order lowers it. All this is at 0 K, for perfectly ordered crystals, without zero-point energy, spin–orbit coupling or a Hubbard U. VASP gives the energies, forces and stresses, and our own optimiser moves the atoms and the cell, with the stress corrected for the finite cutoff.", "caveats": ["This functional's exchange is a GGA's, which makes a magnetic insulator's gap far too narrow, or closes it. In our test rev-vdW-DF2 gave NiCl₂ 1.0 eV, where HSE06 gave 4.2.", "The ground state's runs didn't search the filling of the open d or f shell, so a state of lower energy, perhaps with a gap, may have been missed."]}, "notes": ["This functional's exchange is a GGA's, which makes a magnetic insulator's gap far too narrow, or closes it. In our test rev-vdW-DF2 gave NiCl₂ 1.0 eV, where HSE06 gave 4.2."], "caution": "Some of these results are doubtful; see the notes after them.", "structure": {"cell": {"a": 3.507, "c": 17.55}, "sites": [["Fe", "3a", 0, 0, 0], ["Cl", "6c", 0, 0, 0.2533]], "relaxed_in": "optB88-vdW", "starting_structure": "a calculated one from the Materials Project", "before_relaxation": {"space_group": "R-3m", "cell": {"a": 3.526, "c": 18.275}, "sites": [["Fe", "3a", 0, 0, 0], ["Cl", "6c", 0, 0, 0.2579]]}}, "values": {"volume_Å3_per_atom": 20.77, "density_g_per_cm3": 3.38, "formation_energy_eV_per_atom": -0.946, "band_gap_eV": 0.0, "magnetic_order": "antiferromagnetic", "net_spin_moment_μB_per_formula_unit": 0.0, "largest_atomic_spin_moment_μB": 3.47}, "notes_on_the_results": {"notes": ["Relaxed FeCl₂: space group R-3m, 3 atoms in the primitive cell, 20.77 Å³ per atom, 3.38 g/cm³", "Neighbours: Fe has 6 Cl at 2.46 Å [FeCl₆ octahedron]. Cl has 3 Fe at 2.46 Å. The shortest Fe–Fe distance is 3.51 Å.", "The strongest bonds, judged by their lengths, form layers, and the shortest contact between those is Cl–Cl at 3.65 Å.", "Formation energy: −0.946 eV per atom, from ferromagnetic bcc Fe (space group Im-3m) and Cl₂ molecules.", "Magnetism: undecided, since the lowest states are too close to rank with confidence. One has a net moment of 4.0 μB per formula unit, and the results here are for another, which is antiferromagnetic, with no net moment. Spins are parallel out to 6.07 Å, and opposed in all of the Fe–Fe pairs at 6.19 Å and in none at 7.01 Å. The spins form alternating (001) layers, 5.8 Å apart. The moments within atomic spheres, whose radii are about 0.4 of each atom's shortest bond and so grow with it, are Fe ±3.47, Cl ±0.16 μB.", "This is the lowest state found from 14 collinear starts. On the structure relaxed from parallel spins, rougher runs with fewer k-points give the states these energies in meV per Fe, by the share of Fe–Fe pairs that are opposed: this order (none at 3.51 Å and all at 6.20 Å), −3.5; none at 3.51 Å and half at 6.20 Å, −1.7; parallel, 0; 1/3 at 3.51 Å and 5/6 at 6.20 Å, +45. With each relaxed and with the full k-points, this state lies 3.0 meV per Fe below parallel spins. The list leaves out further states, from +46 up.", "The Fe ions lie on a symmetry axis with their d level partly filled. Uniform strains that split it led to no clearly lower state, but no run started from a Jahn–Teller distortion that alternates from ion to ion. So optB88-vdW could have missed a gap that needs such a distortion, or an order of the orbitals or charges.", "Band gap (optB88-vdW): none, so it is a metal. The density of states at the Fermi level, averaged over about 0.1 eV, is 0.75 per eV per atom."]}, "run_times": {"this_calculation": ["VASP, optB88-vdW single point, 20 runs (light settings): from 16 s (3 atoms, 256 k-points) to 4.8 min (12 atoms, 64 k-points, spin-polarised) on 16 vCPUs, summing to 33 min.", "The learned potential PET-OMat, finite-difference Hessian to precondition DFT's relaxation, 6 runs: from 7 s to 10 s (both of those: 3 atoms) on 4 vCPUs (Intel Xeon), summing to 52 s.", "VASP, optB88-vdW relaxation, 6 runs: from 60 s (3 atoms, 392 k-points, 3 steps) to 13 min (6 atoms, 1,024 k-points, spin-polarised, 3 steps) on 16 vCPUs, summing to 31 min.", "VASP, optB88-vdW single point with band energies (6 atoms, 1,024 k-points, bands at 111 k-points, spin-polarised): 3.5 min on 16 vCPUs (Intel Xeon).", "Together these used 18 vCPU-hours."]}}